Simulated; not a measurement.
{"formula": "NaAgF4", "space_group": "I4/mcm", "property": "lattice thermal conductivity", "of": {"temperature_K": 600}, "method": {"name": "the phonons' Boltzmann equation with three-phonon, four-phonon and isotope scattering, and wave-like tunnelling between branches, on forces from r²SCAN", "program": "The DFT code, phono3py 4.13 and FourPhonon 1.3, with our own scripts for the force constants", "known_error": "In our tests near 300 K, some in PBEsol, crystals that were too anharmonic for this method or had imaginary modes came out at 0.3 to 4 times the measured value."}, "notes": ["Wavevectors q are in the reciprocal axes of the conventional cell.", "The remaining notes are on the crystal's structure and ground state.", "In our tests on oxides and fluorides of Cu or Ag that is beyond divalent, the gap in r²SCAN was typically 45 to 65% narrower than HSE06's, which may itself be too wide."], "caution": "Some of these results are doubtful; see the notes after them.", "structure": {"cell": {"a": 5.498, "c": 10.462}, "sites": [["Na", "4a", 0, 0, 0.25], ["Ag", "4d", 0, 0.5, 0], ["F", "16l", 0.1791, 0.6791, 0.1273]], "relaxed_in": "r²SCAN", "starting_structure": "a measured one from the Crystallography Open Database"}, "values": {"conductivity_W_per_m_K": null}, "ground_state": {"method": "r²SCAN", "program": "dft", "energy_above_hull_meV_per_atom": 0, "magnetic_order": "none"}, "notes_on_the_results": {"notes": ["The conductivity isn't settled, since at 600 K the calculated widths of its phonons are on average 12.5% of their frequencies, and we trust this perturbation theory only up to 8%. Without four-phonon scattering, whose calculated rates are unsure once they are so high, the mean width would be 6.6%. The fitted force constants give no imaginary phonon.", "The solution itself came to 0.98 W/(m K), as a mean over directions. That and the figures below may be far off, and count as no values. In our tests, crystals that were too anharmonic mostly came out at 0.4 to 0.9 times their measured conductivities, but CuI at 4 times. The force constants were fitted to the forces in 76 randomly displaced supercells, with Born charges found by perturbation theory with r²SCAN.", "By direction, the solution came to 0.97 W/(m K) in the plane of a and b, and 0.98 along c.", "The heat capacity is 3.01 MJ/(m³ K). In displacements as large as classical thermal motion's, the cubic forces are 28% of the harmonic ones. The strongest bonds set that figure, which says little of a loosely held atom. Over all the modes, most of which carry little heat, the phonons' widths are on average 12.5% of their frequencies, and would be 6.6% without four-phonon scattering. Four-phonon collisions make 28% of the scattering of those that carry the heat.", "Half of the heat is carried by phonons below 50 cm⁻¹, and nine tenths below 172, in a spectrum that reaches 623 and whose widest gap runs from 299 to 464. Half is carried by free paths of over 4.2 nm, in modes that hold 0.97% of the heat capacity. Half is carried by phonons that are faster than 2.1 km/s, and half by those that live longer than 1.9 ps. These medians follow whichever modes still carry the heat, so more scattering can raise them.", "By frequency, in steps of 25 cm⁻¹ from zero, the shares of the heat are 16, 33, 26, 7, 2, 3, 2, 1, 1 and 3%, with 5% above 250. By branch, counted from the lowest at each wavevector, the first 6 carry 24, 29, 22, 5, 1 and 2%, and the other 30 together 17%.", "These are the 8 modes with the largest shares of the heat on this mesh of 810 wavevectors, each with its number of equivalent wavevectors, its frequency, speed and lifetime, and their joint share: branch 1 at q = (1/9, 0, 1/5), ×8, 21 cm⁻¹, 2.2 km/s, 14 ps, 4.7%; branch 3 at q = (1/9, 0, 0), ×4, 26 cm⁻¹, 3.8 km/s, 7.6 ps, 4.4%; branch 2 at q = (1/9, 0, 0), ×4, 18 cm⁻¹, 2.6 km/s, 12 ps, 3.2%; branch 3 at q = (0, 0, 1/5), ×2, 27 cm⁻¹, 4.1 km/s, 9.0 ps, 2.8%; branch 3 at q = (1/9, 0, 1/5), ×8, 37 cm⁻¹, 3.7 km/s, 2.9 ps, 2.7%; branch 2 at q = (1/9, 1/9, 1/5), ×8, 27 cm⁻¹, 2.3 km/s, 8.4 ps, 2.7%; branch 3 at q = (1/9, 1/9, 0), ×4, 39 cm⁻¹, 4.0 km/s, 3.9 ps, 2.1%; branch 1 at q = (1/9, 0, 0), ×4, 15 cm⁻¹, 2.2 km/s, 9.4 ps, 1.9%. The modes nearest Γ also stand for the longer waves that the mesh misses, so their shares, and those of the lowest frequencies, depend on the mesh. The four-phonon rates are sampled at random, so the lifetime and share of a mode that is scattered mostly that way can be far off.", "It would be 31% higher without four-phonon scattering, the same with one isotope of each element, and the same by relaxation times, which treat every collision as resisting the flow. Tunnelling between modes gives 38% of it, or 0.37 W/(m K), which is left out of the shares of the heat above. Our own correction for the longest sound waves, which phono3py's mesh samples poorly, gives 8% of the conductivity. In grains of 100 nm, whose walls scatter every phonon, it is 0.92 W/(m K), or 94% as much. That includes 0.37 W/(m K) of tunnelling, which was calculated again with the walls' scattering added to the modes' widths. Of the heat in those grains, tunnelling aside, half is carried below 52 cm⁻¹ and nine tenths below 189, and the lowest three branches carry 72%. Tunnelling isn't calculated again for the mean values without four-phonon scattering and with one isotope of each element, but is held at 0.37 W/(m K).", "By the fitted force constants, the lowest optical mode at Γ is 64 cm⁻¹, moving the atoms mostly along c, with 60% of its kinetic energy on Ag and 40% on F; and the lowest mode of the waves that double the cell, at the zone-boundary point q = (0, 0, 1), is 57 cm⁻¹, with 88% of its kinetic energy on F and 12% on Na. A mode can be low because its atoms are heavy, so these shares needn't show which atom is held most loosely.", "At 600 K its phonons are strongly damped. Heat then also shifts their frequencies, which is left out, and can change the value by a third or more.", "A separate calculation of its harmonic spectrum, by frozen waves, found no imaginary mode at its own wavevectors."]}, "run_times": {"this_property": ["Drawing of randomly displaced supercells: 1 s on 4 vCPUs (AMD EPYC).", "r²SCAN single point, 74 runs: from 8 s (48 atoms, 12 k-points) to 24 s (60 atoms, 24 k-points) on 16 vCPUs, summing to 14 min.", "r²SCAN single point, 6 runs: from 14 s (36 atoms, 12 k-points) to 24 s (48 atoms, 9 k-points) on 4 vCPUs (AMD EPYC), summing to 1.9 min.", "r²SCAN DFPT permittivity and Born charges with their ground state (12 atoms, 5×5×5 k-mesh, further k-points of its own for the field's response): 10 s on 16 vCPUs (AMD EPYC).", "phono3py and FourPhonon, phonon Boltzmann transport with three-phonon scattering and randomly sampled four-phonon processes, after a fit of force constants to given forces (12 atoms, 810 three-phonon q-points): 3.8 min on 16 vCPUs (Intel Xeon).", "Together these used 5.0 vCPU-hours."]}}